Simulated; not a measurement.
{"formula": "TiTaAlC", "space_group": "P-6m2", "property": "optical response and colour of a metal", "method": {"name": "r²SCAN", "program": "dft", "known_error": "In our tests on 21 metals, its reflectance near 633 nm missed the measured one by 4 percentage points in the median, but by 19 to 28 in copper, TiN and AuAl₂, and in an earlier test by 38 in VN."}, "notes": ["The spectrum is that of independent particles, without local fields or spin–orbit coupling. The free electrons' damping isn't calculated, but taken as 0.1 eV. The transitions between bands are smeared by 0.1 eV, and their lifetimes, which would smooth peaks and dips, are left out.", "A reflectance is a flat surface's at normal incidence, and the colour is that of its mirror reflection in daylight. They and ε are means over polarisations. The film is free-standing and has that mean ε, and the sunlight is AM1.5G. The sphere is far smaller than the wavelength, and a value for a range is a mean over photon energy. The dip is the lowest clear local minimum from 390 to 750 nm, and its place is only rough.", "The lowest plasmon is taken as the first energy at which ε₁ rises through zero with an ε₂ under 2, or under 5 if that zero is sharp. The strongest peak of energy loss can lie far higher. Over 8 eV ε₁ often grazes zero, so the plasmon can be many eV wide, and another zero could have counted. Its energy hasn't been tested against measurement."], "values": {"unscreened_plasma_energy_of_free_electrons_eV": 3.43, "least_unscreened_plasma_energy_over_polarisations_eV": 2.62, "polarisation_of_plasmon_and_onset": "across c", "lowest_plasmon_eV": 19.24, "interband_onset_eV": null, "reflectance_percent": {"450 nm": 44, "550 nm": 41, "633 nm": 46, "650 nm": 47}, "permittivity_at_633_nm": {"ε1": 3.3, "ε2": 15}, "dip_in_reflectance": {"wavelength_nm": 540, "reflectance_percent": 41}, "interband_ε2": {"0.5 eV": 29, "0.75 eV": 31, "1 eV": 32, "1.25 eV": 30, "1.5 eV": 23, "2 eV": 15, "3 eV": 16, "5 eV": 14}, "colour_CIELAB": {"L*": 71, "a*": 4, "b*": -1, "C*": 4}, "sunlight_absorbed_by_an_opaque_piece_percent": 49, "daylight_through_a_10_nm_film_percent": 31, "width_of_hyperbolic_range_eV": 0.0, "absorption_of_a_small_sphere_in_water_um2_per_um3": {"400 to 700 nm": 13, "700 to 1350 nm": 5.4}, "mean_interband_ε2_from_800_to_2500_nm": 30}, "structure": {"cell": {"a": 3.058, "c": 13.832}, "sites": [["Ti", "2g", 0, 0, 0.337], ["Ta", "2h", "1/3", "2/3", 0.1619], ["Al", "1a", 0, 0, 0], ["Al", "1d", "1/3", "2/3", 0.5], ["C", "2i", "2/3", "1/3", 0.2546]], "relaxed_in": "r²SCAN", "starting_structure": "a calculated one from the Open Quantum Materials Database"}, "ground_state": {"method": "r²SCAN", "program": "dft", "energy_above_hull_meV_per_atom": 0, "magnetic_order": "none"}, "notes_on_the_results": {"notes": ["The free electrons' plasma energy is 3.43 eV (3.8 across c and 2.6 along c). The plasmon is given for light polarised across c, where the crystal conducts best. That polarisation's ε₁ first rises through zero at 0.61 eV, but with an ε₂ of 32 that is too damped to count as a plasmon. The lowest zero that is sharp, or has little loss, is the plasmon at 19.24 eV.", "Up to 8 eV, the mean ε₂ of the transitions between bands has local peaks of 16 at 3.0 eV and 16 at 4.8 eV. For light polarised across c, the ε₂ of the transitions between bands is already over 1 at 0.3 eV, the lowest energy that is looked at, so no onset is given. A clear window, in which it stays under 1 just above the plasmon, is looked for only where the plasmon lies under 5 eV.", "Between 0.5 and 5 eV, a small sphere of it in water absorbs with its most prominent peak at 4.32 eV, where its cross-section for each volume is 32 μm² per μm³ and ε is 2.4 + 11i. The sphere's plasmon needs ε₁ near −3.5 and a small ε₂.", "From 5.75 eV to 6.25 eV, ε₁ is negative for one polarisation and positive for another, and that is the widest of several such stretches. But to count as hyperbolic it has to be larger in size than ε₂ in both, and no such range is 0.05 eV wide. Within that stretch it comes nearest at 5.92 eV, where ε is −2.7 + 9.5i across c and 2.7 + 9.1i along c."]}, "run_times": {"this_property": ["r²SCAN single point with independent-particle optics (8 atoms, 784 k-points, 89 bands, k·p interpolation between the k-points): 66 s on 4 vCPUs (AMD EPYC)."]}}